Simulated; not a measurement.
{"formula": "C12H28N2O4Pd", "space_group": "P-1", "property": "orbital make-up of the electronic states", "method": {"name": "r²SCAN+rVV10, with Löwdin's projections of the states", "program": "our DFT code", "known_error": "In our tests on 61 crystals, our DFT code and VASP agreed within 0.05 eV on a centre and 1 point on a share nine times in ten, but another choice of orbitals often changes a share by 10 to 60% of itself, and typically moves a centre by 0.1 eV, or by 0.3 for an early metal's d and 0.7 for a metal's p."}, "notes": ["Our DFT code projects the states on free atoms' orbitals, made orthogonal by Löwdin's method, and our own script averages over energy, so counts and shares are approximate.", "A shell's centre is the mean energy of the middle 80% of its filled states, over all its element's atoms, and its marks are the means around their 10% and 90% points. Its count includes its share of the bonds, so a formally empty shell has one too.", "Energies are from the valence-band top, and states are counted down to −12 eV. A shell may have gaps between its marks, so its centre is a mean and needn't be a level. Weight in a distant band can pull a mark far out, and the centre too.", "The shares of the highest filled and the lowest empty state are means over any states that are degenerate with them. Those within 0.3 eV can differ, since a flatter band nearby can outweigh that state.", "The rest of the states lies in shells that aren't named, such as most elements' outer s, or in no orbital, as between the atoms. Most metals' empty p shells aren't projected on, so their neighbours' counts and shares take in part of that weight.", "The remaining notes are on the crystal's structure and ground state.", "In a crystal of molecules, the gap in r²SCAN+rVV10 was typically 35 to 45% narrower than by G₀W₀ in our tests."], "caution": "Some of these results are doubtful; see the notes after them.", "structure": {"cell": {"a": 6.75, "b": 7.956, "c": 8.272, "alpha": 65.97, "beta": 84.53, "gamma": 80.13}, "sites": [["N", "2i", 0.0754, 0.2669, 0.8866], ["H", "2i", 0.036, 0.5173, 0.6661], ["H", "2i", 0.0513, 0.3145, 0.6223], ["H", "2i", 0.0107, 0.3225, 0.9754], ["H", "2i", 0.1449, 0.8676, 0.4684], ["H", "2i", 0.2974, 0.0184, 0.4884], ["H", "2i", 0.3268, 0.4055, 0.8071], ["H", "2i", 0.2894, 0.7364, 0.2391], ["H", "2i", 0.3034, 0.543, 0.1826], ["H", "2i", 0.3014, 0.51, 0.4081], ["H", "2i", 0.3141, 0.2699, 0.1349], ["H", "2i", 0.3609, 0.1802, 0.804], ["H", "2i", 0.3415, 0.0429, 0.1398], ["H", "2i", 0.3859, 0.775, 0.5574], ["H", "2i", 0.5413, 0.1761, 0.0568], ["Pd", "1a", 0, 0, 0], ["C", "2i", 0.0125, 0.6196, 0.2879], ["C", "2i", 0.1641, 0.8393, 0.7345], ["C", "2i", 0.2399, 0.6011, 0.2786], ["C", "2i", 0.2552, 0.8795, 0.5505], ["C", "2i", 0.2953, 0.2627, 0.8792], ["C", "2i", 0.3782, 0.1831, 0.0635], ["O", "2i", 0.1378, 0.6784, 0.8329], ["O", "2i", 0.1191, 0.9838, 0.772]], "relaxed_in": "r²SCAN+rVV10", "starting_structure": "a measured one from the Crystallography Open Database"}, "values": {"filled_shells": {"N 2p": {"electrons_per_atom": 3.8, "centre_eV": -5.37, "lower_mark_eV": -10.1, "upper_mark_eV": -1.2}, "H 1s": {"electrons_per_atom": 0.7, "centre_eV": -5.06, "lower_mark_eV": -9.8, "upper_mark_eV": -2.8}, "Pd 4d": {"electrons_per_atom": 8.7, "centre_eV": -1.06, "lower_mark_eV": -4.5, "upper_mark_eV": 0.0}, "C 2p": {"electrons_per_atom": 2.9, "centre_eV": -4.87, "lower_mark_eV": -7.5, "upper_mark_eV": -2.9}, "O 2p": {"electrons_per_atom": 4.7, "centre_eV": -3.38, "lower_mark_eV": -7.4, "upper_mark_eV": -0.5}}, "shares_within_0.3_eV_of_the_valence_band_top_percent": {"Pd 4d": 67, "O 2p": 21, "C 2p": 3, "N 2p": 2, "H 1s": 1, "the rest": 7}, "shares_within_0.3_eV_of_the_conduction_band_bottom_percent": {"Pd 4d": 48, "N 2p": 18, "O 2p": 16, "H 1s": 4, "C 2p": 3, "the rest": 11}, "shares_of_the_highest_filled_state_percent": {"Pd 4d": 71, "O 2p": 10, "N 2p": 4, "C 2p": 3, "H 1s": 1, "the rest": 12}, "shares_of_the_lowest_empty_state_percent": {"Pd 4d": 49, "N 2p": 18, "O 2p": 16, "H 1s": 5, "C 2p": 3, "the rest": 10}}, "ground_state": {"method": "r²SCAN+rVV10", "program": "our DFT code", "energy_above_hull_meV_per_atom": 95, "magnetic_order": "none"}, "notes_on_the_results": {"notes": ["What a shell has below the lowest energy that is counted, as in the 2s bands of N, O and F, is left out, so its count can be short. That limit may run through a band here, so the marks and centres of N 2p may depend on it.", "The remaining notes are on the crystal's structure and ground state.", "Its volume ends 10% smaller than in the measured structure from which it began. The calculation leaves out thermal and zero-point expansion."]}, "run_times": {"this_property": ["Our DFT code, r²SCAN+rVV10 single point with density of states (47 atoms, 4×4×4 k-mesh, 576-point k-mesh for the density of states): 79 s on 16 vCPUs (AMD EPYC)."]}}